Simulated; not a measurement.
{"formula": "Sc4Co2Ga5", "space_group": "P2/m", "property": "electric field gradients and quadrupole couplings", "method": {"name": "r²SCAN", "program": "dft", "known_error": "In our tests on 74 crystals, none a known magnet or with a U, 83 quadrupole couplings lay typically 10% from the measured ones, but small ones can be far off, and in four salts with nearly degenerate d orbitals Fe's Mössbauer splittings were mostly 1.6 to 3 times too large."}, "notes": ["The gradients are for atoms at rest. Vzz is the tensor's principal value of largest size. A coupling is the size of eQVzz/h, for the isotope's tabulated quadrupole moment Q (Stone, IAEA, INDC(NDS)-0833, 2021). A site's number counts its element's sites in the structure's order.", "The gradients are those of the magnetic state, whose order, uneven filling of the orbitals or slight distortion can give a site a gradient or an asymmetry that the structure's symmetry forbids. Where it makes a site's atoms differ, the largest is given. An NQR line leaves out the hyperfine field of that order, which would split it.", "The remaining notes are on the crystal's structure and ground state.", "r²SCAN puts the magnetic metals Cr, Fe and Co too low in energy beside many of their compounds, so one that has been made can seem unstable, most of all where that element is among its competing phases.", "r²SCAN can give a metal moments that are too large, or that the real one lacks, and can choose the wrong order."], "caution": "Some of these results are doubtful; see the notes after them.", "values": {"sites": {"Sc1": {"Vzz_1e21_V_per_m2": 1.99, "asymmetry": 0.04, "isotope": "45Sc", "quadrupole_coupling_size_MHz": 10.6, "highest_NQR_line_MHz": 2.27}, "Sc2": {"Vzz_1e21_V_per_m2": 1.51, "asymmetry": 0.25, "isotope": "45Sc", "quadrupole_coupling_size_MHz": 8.02, "highest_NQR_line_MHz": 1.71}, "Co": {"Vzz_1e21_V_per_m2": -3.65, "asymmetry": 0.9, "isotope": "59Co", "quadrupole_coupling_size_MHz": 37.1, "highest_NQR_line_MHz": 7.26}, "Ga1": {"Vzz_1e21_V_per_m2": -8.38, "asymmetry": 0.57, "Vzz_axis": "at 64° to its shortest bond (to Ga)", "isotope": "69Ga", "quadrupole_coupling_size_MHz": 34.6, "highest_NQR_line_MHz": 18.2}, "Ga2": {"Vzz_1e21_V_per_m2": -7.77, "asymmetry": 0.47, "Vzz_axis": "at 20° to its shortest bond (to Co)", "isotope": "69Ga", "quadrupole_coupling_size_MHz": 32.1, "highest_NQR_line_MHz": 16.7}, "Ga3": {"Vzz_1e21_V_per_m2": -6.25, "asymmetry": 0.75, "Vzz_axis": "at 17° to its shortest bond (to Co)", "isotope": "69Ga", "quadrupole_coupling_size_MHz": 25.8, "highest_NQR_line_MHz": 14.1}}}, "structure": {"cell": {"a": 6.8, "b": 3.207, "c": 8.71, "beta": 94.71}, "sites": [["Sc", "2m", 0.2529, 0, 0.5552], ["Sc", "2m", 0.335, 0, 0.1384], ["Co", "2n", 0.4386, 0.5, 0.3688], ["Ga", "1b", 0, 0.5, 0], ["Ga", "2n", 0.0602, 0.5, 0.3053], ["Ga", "2n", 0.3144, 0.5, 0.8408]], "relaxed_in": "r²SCAN", "starting_structure": "a calculated one from the Alexandria database"}, "ground_state": {"method": "r²SCAN", "program": "dft", "energy_above_hull_meV_per_atom": 114, "magnetic_order": "ferromagnetic", "kind_of_order_is_decided_in_this_method": false}, "notes_on_the_results": {"notes": ["By Löwdin's projections, Ga1's p orbital along the axis of Vzz holds 0.89 electrons, and the two across it 0.67 each on average; Ga2's p orbital along the axis of Vzz holds 0.94 electrons, and the two across it 0.75 each on average; Ga3's p orbital along the axis of Vzz holds 0.91 electrons, and the two across it 0.76 each on average. These counts move charge from anions to cations, so they compare only between sites with like neighbours, and to about 0.03 electron. In our tests such counts followed large changes of a gradient, but not always those of about 10%.", "At Sc1, Sc2 and Co, a coarser mesh of k-points may change the gradient by up to a quarter, or by 0.04 × 10²¹ V/m² where it is small.", "Where the asymmetry is near 1, Vzz's sign and axis say little.", "The remaining notes are on the crystal's structure and ground state.", "The magnetic order is undecided, since the lowest states are too close to rank with confidence."]}, "run_times": {"this_property": ["r²SCAN single point with electric field gradients, 2 runs (11 atoms, spin-polarised): 82 s (960 k-points) and 82 s (480 k-points) on 16 vCPUs.", "r²SCAN single point (11 atoms, 480 k-points, spin-polarised): 47 s on 16 vCPUs (AMD EPYC).", "Together these used 56 vCPU-minutes."]}}